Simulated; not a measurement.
{"formula": "Y6IrZn5", "space_group": "Cmmm", "property": "orbital make-up of the electronic states", "method": {"name": "r²SCAN, with Löwdin's projections of the states", "program": "our DFT code", "known_error": "In our tests on 61 crystals, our DFT code and VASP agreed within 0.05 eV on a centre and 1 point on a share nine times in ten, but another choice of orbitals often changes a share by 10 to 60% of itself, and typically moves a centre by 0.1 eV, or by 0.3 for an early metal's d and 0.7 for a metal's p."}, "notes": ["Our DFT code projects the states on free atoms' orbitals, made orthogonal by Löwdin's method, and our own script averages over energy, so counts and shares are approximate.", "A shell's centre is the mean energy of the middle 80% of its filled states, over all its element's atoms, and its marks are the means around their 10% and 90% points. Its count includes its share of the bonds, so a formally empty shell has one too.", "In our tests against measurement (in arXiv:1505.05245 and arXiv:2007.11150), r²SCAN put the d states of Zn and Cd 1.6 to 3.2 eV too high.", "Energies are from the Fermi level, and states are counted down to −12 eV, or −17 for Y 4d and Zn 3d. A shell may have gaps between its marks, so its centre is a mean and needn't be a level. Weight in a distant band can pull a mark far out, and the centre too.", "Densities of states are of both spins, and are converged to about 5%, except beside narrow peaks and in dips. Those at the Fermi level are averaged over about 0.1 eV, so beside a steep edge they take in its tail.", "The rest of the states lies in shells that aren't named, such as most elements' outer s, or in no orbital, as between the atoms. Most metals' empty p shells aren't projected on, so their neighbours' counts and shares take in part of that weight.", "The d shell of Y is wide enough to take in part of the neighbours' states, so its weight in the filled states and at the Fermi level can be too high.", "These states are calculated without spin–orbit coupling, which would split Ir 5d."], "values": {"filled_shells": {"Y 4d": {"electrons_per_atom": 2.4, "centre_eV": -1.96, "lower_mark_eV": -4.7, "upper_mark_eV": -0.3}, "Ir 5d": {"electrons_per_atom": 8.1, "centre_eV": -2.63, "lower_mark_eV": -3.1, "upper_mark_eV": -1.8}, "Zn 3d": {"electrons_per_atom": 9.9, "centre_eV": -7.27, "lower_mark_eV": -7.4, "upper_mark_eV": -7.1}}, "states_at_the_fermi_level_per_eV_per_atom": 0.61, "mean_states_per_eV_per_atom_in_ranges_from_the_fermi_level": {"−1.5 to 0 eV": 0.64, "−0.3 to 0 eV": 0.56, "0 to 0.3 eV": 0.65, "0 to 1.5 eV": 0.65}, "shares_at_the_fermi_level_percent": {"Y 4d": 66, "Ir 5d": 2, "Zn 3d": 1, "the rest": 31}, "states_at_the_fermi_level_per_eV_per_atom_of_its_element": {"Y 4d": 0.8, "Ir 5d": 0.15, "Zn 3d": 0.013}}, "structure": {"cell": {"a": 4.984, "b": 14.945, "c": 7.101}, "sites": [["Y", "4k", 0, 0, 0.24], ["Y", "8n", 0, 0.3386, 0.2451], ["Ir", "2b", 0.5, 0, 0], ["Zn", "2c", 0.5, 0, 0.5], ["Zn", "4i", 0, 0.1739, 0], ["Zn", "4j", 0, 0.1683, 0.5]], "relaxed_in": "r²SCAN", "starting_structure": "a calculated one from the Alexandria database"}, "ground_state": {"method": "r²SCAN", "program": "our DFT code", "energy_above_hull_meV_per_atom": 0, "magnetic_order": "none"}, "notes_on_the_results": {"notes": ["Within 1.5 eV of the Fermi level the density of states, per eV and atom and averaged over about 0.1 eV, is highest (1.11) at the upper end of that range. Within 1.5 eV of the Fermi level it is lowest (0.34) at +0.90 eV."]}, "run_times": {"this_property": ["Our DFT code, r²SCAN single point with density of states (12 atoms, 320 k-points, 1,960-point k-mesh for the density of states): 42 s on 16 vCPUs (AMD EPYC)."]}}